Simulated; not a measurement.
{"formula": "Ca3AlP3", "space_group": "Cmce", "property": "refractive index and optical absorption", "method": {"name": "r²SCAN by independent particles, moved to HSE06's gap, without excitons, local fields, phonons or spin–orbit coupling", "program": "dft", "known_error": "In our tests on 54 crystals with direct gaps over 1.2 eV, it missed the refractive index measured below the gap by 3% on average, while Abbe numbers were about a quarter too high, and absorption near the edge was often only half the measured."}, "notes": ["The onsets share the error of HSE06's gap. In our tests on 150 semiconductors to which it gave 1 to 4 eV, HSE06 missed the measured gap by 0.3 eV on average, and was up to about 1 eV too narrow in ionic ones.", "The remaining notes are on the crystal's structure and ground state.", "The gap in r²SCAN is typically 20 to 30% too narrow, by our tests."], "caution": "Some of these results are doubtful; see the notes after them.", "values": {"refractive_index_at_long_wavelengths": 2.73, "electronic_permittivity": 7.46, "refractive_index_at_589_nm": 3.13, "refractive_index_at_589_nm_by_polarisation": {"along a": 3.18, "along b": 3.06, "along c": 3.13}, "birefringence_at_long_wavelengths": 0.053, "birefringence_at_589_nm": 0.121, "abbe_number": null, "onset_of_direct_absorption_at_1_per_μm_eV": 2.25, "onset_above_band_gap_eV": 0.38, "onset_of_direct_absorption_at_10_per_μm_eV": 2.69, "direct_absorption_at_589_nm_per_μm": 0.3, "efficiency_of_an_ideal_solar_cell_0.5_μm_thick_by_direct_absorption_percent": 15.7}, "structure": {"cell": {"a": 17.89, "b": 6.213, "c": 11.785}, "sites": [["Ca", "8f", 0, 0.1696, 0.1515], ["Ca", "16g", 0.1785, 0.1831, 0.8678], ["Al", "8d", 0.4142, 0, 0], ["P", "8f", 0, 0.2159, 0.3953], ["P", "16g", 0.1596, 0.2135, 0.6213]], "relaxed_in": "r²SCAN", "starting_structure": "a guess, made by putting other elements into another crystal's structure, and relaxing or resizing it with learned potentials"}, "ground_state": {"method": "r²SCAN", "program": "dft", "energy_above_hull_meV_per_atom": 23, "magnetic_order": "none"}, "notes_on_the_results": {"notes": ["Every transition is moved up by 0.39 eV, which makes the least direct gap 1.88 eV, as in HSE06. That is also its band gap.", "The transition across r²SCAN's least direct gap, at Γ, is forbidden or nearly so: its Kane energy 2|p|²/m is under 0.01 eV. The first transition at that point whose mean Kane energy is 1 eV or more lies 0.96 eV higher.", "Direct absorption that is under 1 per μm, but can still matter in a thick piece, begins at the least direct gap of 1.88 eV.", "Some polarisation reaches 1 per μm at 2.23 eV, and at 2.34 eV all of them do, a spread of 0.11 eV. By axis, it is first reached at 2.34 eV along a, 2.34 eV along b and 2.23 eV along c.", "Up to 9 eV, the mean ε₂, smoothed by 0.1 eV, has a peak of 12 at 4.3 eV.", "Light of 589 nm lies above the direct gap, so the index there is the real part of a complex one, which we haven't tested and which can change fast with the wavelength. The mean index rises by 0.4094 from 656 to 486 nm, for an Abbe number of 5.2, which doesn't count, since the crystal absorbs at or near those wavelengths.", "Sunlight (AM1.5G) offers 17.6 mA/cm² above the band gap of 1.88 eV, of which a film 500 nm thick on a mirror, with no reflection at its front, absorbs 10.9. With only the radiative loss of a perfect absorber with that gap, a film's efficiency would be 15.7%.", "The remaining notes are on the crystal's structure and ground state.", "The crystal lies 23 meV per atom above another structure of this formula, one built by analogy with a form of Ca₃InP₃, in space group Pnma."]}, "run_times": {"this_property": ["HSE06 single point with band energies (28 atoms, 24 k-points, bands at 3 k-points): 30 s on 32 vCPUs (AMD EPYC).", "r²SCAN single point with independent-particle optics (28 atoms, 45 k-points, 277 bands, k·p interpolation between the k-points): 2.6 min on 4 vCPUs (AMD EPYC).", "r²SCAN single point with independent-particle optics (28 atoms, 45 k-points, 1 k-point for the optics, 101 empty bands): 22 s on 16 vCPUs (AMD EPYC).", "Together these used 32 vCPU-minutes."]}}